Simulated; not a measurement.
{"formula": "TlNiAlF6", "space_group": "P312", "property": "magnetic ordering temperature, exchange couplings and magnons", "method": {"name": "r²SCAN+U (U = 2.4 eV on Ni) fit to collinear orders' energies, with a classical Monte Carlo", "program": "The DFT code and UppASD 6.0.2", "known_error": "On oxides and fluorides with a U it was mostly too low, and came within a quarter of the measured ordering temperature for 7 of 9 in our first test but only 1 of 11 in a second, where it gave 0.1 to 2 times the measured one, and it was far too high for a ferromagnetic iodide."}, "notes": ["These values belong to the calculated collinear order, which may well not be the real one, and another order would have others.", "The couplings are from the energies of collinear orders, with the relaxed crystal held. 16 runs were made, in cells of up to 36 atoms. The k-meshes have 18 to 48 points.", "The model leaves out anisotropy, which can hold a collinear order against a small gain.", "The Curie–Weiss temperature is much rougher than an ordering temperature, and can have the wrong sign where couplings compete.", "A coupling's neighbours are the number of such pairs that an atom of its first site has, on average.", "With the same couplings, quantum spins S would have mean-field and Curie–Weiss temperatures (S + 1)/S times as large as these classical ones.", "With a U the couplings and magnons may still be too strong. Classical spins order too low, which can hide that in the temperature.", "The values leave out spin–orbit coupling.", "The remaining notes are on the crystal's structure and ground state.", "In our tests on five chlorides and bromides, the gap in r²SCAN with a U was up to 1.5 eV too narrow. We have tested no fluoride, whose gap may be several eV too narrow.", "r²SCAN+U can choose the wrong magnetic order, or give one to a crystal that really has none."], "caution": "Some of these results are doubtful; see the notes after them.", "structure": {"cell": {"a": 5.124, "c": 6.088}, "sites": [["Tl", "1a", 0, 0, 0], ["Ni", "1d", "1/3", "2/3", 0.5], ["Al", "1f", "2/3", "1/3", 0.5], ["F", "6l", 0.3892, 0.0283, 0.6693]], "relaxed_in": "r²SCAN+U (U = 2.4 eV on Ni)", "starting_structure": "a calculated one from the Alexandria database"}, "values": {"curie_temperature_K": null, "mean_field_temperature_K": null, "curie_weiss_temperature_K": -0.79, "model_keeps_the_order": false, "magnon_bandwidth_meV": null, "mean_spins_with_what_they_induce_μB": {"Ni": 2.0}, "chief_couplings": [{"pair": "Ni–Ni", "distance_Å": 5.12, "neighbours": 6, "J_meV": -0.03}, {"pair": "Ni–Ni", "distance_Å": 6.09, "neighbours": 2, "J_meV": -0.01}, {"pair": "Ni–Ni", "distance_Å": 7.96, "neighbours": 12, "J_meV": 0.0}]}, "ground_state": {"method": "r²SCAN+U", "program": "dft", "energy_above_hull_meV_per_atom": 37, "magnetic_order": "ferromagnetic", "kind_of_order_is_decided_in_this_method": false}, "notes_on_the_results": {"notes": ["They are fitted to E = −Σ J e·e over pairs of unit vectors, so a positive J favours parallel spins. There are 5 couplings, out to 8.9 Å, which take in those of longer bonds. Of the couplings, 1 is too small to tell from none, and taken as none. The fit misses the energies by 0.00 meV per spin, where those energies span 0.14 meV per spin. One of the orders lies 0.14 meV per spin below the calculated order.", "All of one atom's couplings add up to: Ni −0.20 meV.", "Cooled in UppASD, the model ends in a spiral with a period of about 6.7 Å, 0.16 meV per spin below this order. In that state the Ni–Ni pairs at 5.12 Å that are parallel in this order have a mean cosine of −0.50, and the Ni–Ni pairs at 6.09 Å that are parallel in this order have a mean cosine of −0.96.", "In a classical Monte Carlo (UppASD) the cooled state orders at 0.23 K, against 0.43 K in mean field. Since that state isn't the collinear order that was calculated, neither of its temperatures is given as a value.", "The remaining notes are on the crystal's structure and ground state.", "The crystal lies 37 meV per atom above another structure of this formula, one built by analogy with a form of CsNiAlF₆, in space group Imma.", "The magnetic order is undecided, since the lowest states are too close to rank with confidence.", "The gap depends on the order: in r²SCAN+U and on the same k-points, another state, with opposed spins and no net moment, has a gap that is 0.16 eV wider."]}, "run_times": {"this_property": ["r²SCAN+U single point, 6 runs (18 atoms, spin-polarised): from 14 s (48 k-points) to 36 s (36 k-points) on 4 vCPUs (Intel Xeon), summing to 2.2 min.", "r²SCAN+U single point, 10 runs (36 atoms, spin-polarised): from 9 s (20 k-points) to 27 s (18 k-points) on 16 vCPUs, summing to 3.2 min.", "UppASD, classical Heisenberg Monte Carlo temperature scan with the model's ground state (1 spin and 10 couplings per cell, supercells of some thousands of spins): 28 s on 16 vCPUs (AMD EPYC).", "Together these used 68 vCPU-minutes."]}}